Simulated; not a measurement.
{"material": "amorphous AlYO₃ on monolayer MoS₂", "family": "amorphous insulators on monolayer channels", "design": {"channel": "MoS2", "host": "Y", "guest": "Al", "share": 0.5, "nitrogen": 0}, "what": "one periodic stack of amorphous AlYO₃ and monolayer MoS₂, with two interfaces", "formula": "Al24Mo12Y24H8O76S24", "method": "A stack is periodic, with one perfect trigonal prismatic sheet of 12 formula units between the two faces of a film of the insulator. The film was melted and quenched alone by the learned potential PET-MAD, with every mass set to 25 u, and four hydrogens on each face, which extra anions balance (two H₂O in an oxide). Restraints kept it within 21 Å, the anions apart, and each hydrogen on an anion near its face. That potential, with D3's dispersion, laid the sheet on the film and set the stack's height. Then r²SCAN+rVV10 relaxed its atoms for up to about eight steps at Γ, and r²SCAN at one other k-point lined up the sheet and the film's middle by the potentials at their atoms. The insulator's edges are medians over 6 cells of the glass alone, which PET-MAD quenched and r²SCAN relaxed. They are from PBE0 with 1/ε∞ of exact exchange, in one snapshot of PET-MAD's zero-point and 300 K vibrations. The sheet is cut from the 2H crystal, as r²SCAN+rVV10 relaxes that. Its edges are the free sheet's in HSE06, each moved as spin–orbit coupling moves r²SCAN's. The code is our DFT code, but for the crystal, the spin–orbit shifts and the glass's ε∞, which are VASP's.", "check_against_measurements": {"summary": "This method failed its check, against 20 barriers for holes by photoemission on MoS₂ and WS₂ of one or more layers. A change of insulator was 1.31 eV off (root mean square), where 0.5 was allowed and predicting no change gives 1.28. The values were 1.0 eV off, and the worst, one each of TiO₂ and ZnO, 2.5 eV. Three changes of channel on silica were 0.95 eV off, against 0.57. Six conduction edges by internal photoemission were from 0.4 eV too low to 1.4 eV too high. These figures are from before hydrogen was tethered to the anions in the melt. The channel's gap, which the barrier for electrons subtracts, is unchecked, as are the density, the permittivity and the bonds.", "properties": {}}, "caveats": ["The barriers rest on the dipoles of the film's faces, which the potential and the assumed amount of hydrogen set, and the standard errors leave that out. The potential feels no long-range field, and nothing keeps a film unpolarised. So a stack's barriers are for the film's middle, between faces whose own can differ by 2 eV. An insulator that is grown on a sheet may meet it quite differently, and its screening of the sheet's gap isn't included.", "A stack has a gap if r²SCAN gives it over 0.3 eV at its one k-point. The others are averaged in, and the mean is unsound if they are the majority.", "By our own rule, a cell is partly crystallised if its cations' strongest Bragg peak is over half a perfect crystal's. Glassy ones have 0.15 to 0.4 of it, and some lie between.", "The hybrid's gaps of these glasses can miss those of real films by about 2 eV either way. Silica's is 9.9 eV against a measured 8.9 (Afanas'ev and Stesmans, 2000).", "The quick quench leaves defects in some films, such as molecules of water, or silicon with under four anions."], "against_photoemission": "This very pair wasn't compared. In the check's Al₂O₃ on monolayer MoS₂, the insulator's conduction edge over the channel's valence edge is 0.31 eV above one group's measured value, and the barrier for holes is 0.61 eV below one group's measured value. In the check's Al₂O₃ on multilayer MoS₂, the barrier for holes is within 0.1 eV of the median of 2 series of measurements (whose values span 0.0 eV). In the check's Al₀.₅₇Hf₀.₄₃O₁.₇₂ on multilayer MoS₂, the barrier for holes is 0.18 eV below one group's measured value. In the check's Al₀.₇₁Hf₀.₂₉O₁.₆₅ on multilayer MoS₂, the barrier for holes is 0.25 eV below one group's measured value. This design may miss by another amount.", "this_stack": {"electron_barrier_ev": 3.224, "hole_barrier_ev": 1.106, "r2scan_gap_at_one_k_point_ev": 1.612}, "mean_of_all_stacks": {"electron_barrier_ev": 3.082, "hole_barrier_ev": 1.247, "percent_with_a_gap": 100.0}, "partly_crystallised": false, "strongest_bragg_peak_of_the_cations": 0.222, "closest_pair_across_without_hydrogen": {"atoms": "S–O", "angstrom": 2.84}, "hydrogens_on_no_anion": 0, "oxygens_with_two_or_more_hydrogens": 0, "quench_ps": 14.1, "structure_from_learned_potential": {"lattice_angstrom": [[11.0, 0.0, 0.0], [-5.5, 9.526, 0.0], [0.0, 0.0, 24.592]], "sites_fractional": [["Mo", 0.1719, 0.666, 0.0599], ["S", 0.8409, 0.3357, 0.9977], ["S", 0.8377, 0.3311, 0.1239], ["Mo", 0.3386, 0.9998, 0.058], ["S", 0.0025, 0.6653, 0.9994], ["S", 0.0065, 0.6684, 0.124], ["Mo", 0.1711, 0.168, 0.0584], ["S", 0.8385, 0.8329, 0.9959], ["S", 0.8364, 0.8349, 0.1221], ["Mo", 0.3379, 0.5002, 0.0589], ["S", 0.0046, 0.1686, 0.9956], ["S", 0.0044, 0.1651, 0.1223], ["Mo", 0.505, 0.8336, 0.0578], ["S", 0.1701, 0.4989, 0.9961], ["S", 0.1725, 0.4998, 0.123], ["Mo", 0.5029, 0.3324, 0.0596], ["S", 0.1708, 1.0, 0.9955], ["S", 0.1756, 0.004, 0.1209], ["Mo", 0.6709, 0.6674, 0.0594], ["S", 0.3387, 0.3346, 0.9957], ["S", 0.3366, 0.3339, 0.1223], ["Mo", 0.8384, 0.0007, 0.0585], ["S", 0.5051, 0.6661, 0.9953], ["S", 0.5039, 0.6684, 0.1218], ["Mo", 0.6716, 0.1667, 0.0592], ["S", 0.3362, 0.8314, 0.9948], ["S", 0.3403, 0.8351, 0.1215], ["Mo", 0.8382, 0.4989, 0.0617], ["S", 0.5048, 0.1677, 0.9958], ["S", 0.5036, 0.1654, 0.1222], ["Mo", 0.0047, 0.8348, 0.06], ["S", 0.6729, 0.4993, 0.998], ["S", 0.6691, 0.5, 0.1234], ["Mo", 0.0053, 0.3327, 0.0602], ["S", 0.6724, 0.0013, 0.9949], ["S", 0.6708, 0.9992, 0.1215], ["Al", 0.628, 0.4619, 0.3543], ["O", 0.9348, 0.1296, 0.413], ["O", 0.9258, 0.3617, 0.7156], ["O", 0.4335, 0.1585, 0.6405], ["Al", 0.3068, 0.3479, 0.689], ["O", 0.205, 0.4188, 0.7219], ["Y", 0.9786, 0.1844, 0.6956], ["O", 0.0061, 0.8871, 0.2277], ["O", 0.7335, 0.4842, 0.4121], ["Al", 0.2688, 0.0431, 0.6088], ["O", 0.4614, 0.4482, 0.5066], ["Y", 0.2658, 0.7288, 0.5968], ["O", 0.7838, 0.7689, 0.3962], ["O", 0.7579, 0.0707, 0.3283], ["O", 0.2576, 0.5545, 0.5454], ["Y", 0.2982, 0.3214, 0.3342], ["O", 0.4351, 0.1368, 0.8294], ["O", 0.328, 0.953, 0.5616], ["Y", 0.9968, 0.9517, 0.3978], ["O", 0.2364, 0.3163, 0.4163], ["Al", 0.8898, 0.0786, 0.2834], ["Y", 0.2572, 0.8644, 0.398], ["O", 0.3337, 0.5951, 0.8586], ["O", 0.1619, 0.8646, 0.8049], ["O", 0.0488, 0.7931, 0.4344], ["O", 0.7794, 0.8994, 0.2592], ["O", 0.2923, 0.089, 0.3932], ["Y", 0.7371, 0.3156, 0.4827], ["Y", 0.9086, 0.7121, 0.8254], ["Al", 0.391, 0.5587, 0.5036], ["Al", 0.3947, 0.1212, 0.3324], ["Al", 0.8187, 0.3422, 0.8372], ["O", 0.9502, 0.9666, 0.6851], ["O", 0.4627, 0.8711, 0.8171], ["O", 0.0628, 0.3988, 0.4509], ["O", 0.97, 0.326, 0.848], ["O", 0.4224, 0.899, 0.4661], ["O", 0.2798, 0.1185, 0.2824], ["O", 0.7229, 0.4171, 0.6459], ["O", 0.7059, 0.1585, 0.8186], ["O", 0.8145, 0.4881, 0.8076], ["O", 0.3796, 0.7785, 0.673], ["O", 0.3263, 0.2223, 0.7316], ["Al", 0.0852, 0.4217, 0.5234], ["O", 0.0212, 0.0136, 0.8707], ["Y", 0.3294, 0.2223, 0.4721], ["O", 0.1829, 0.906, 0.6653], ["O", 0.0969, 0.6003, 0.6571], ["Y", 0.5499, 0.6902, 0.8278], ["O", 0.9184, 0.1113, 0.5952], ["Y", 0.521, 0.3503, 0.5858], ["O", 0.5043, 0.1974, 0.495], ["O", 0.1175, 0.2782, 0.5255], ["O", 0.1591, 0.645, 0.3821], ["Al", 0.4796, 0.0335, 0.5175], ["O", 0.8437, 0.7897, 0.5237], ["O", 0.7615, 0.5812, 0.3068], ["Y", 0.9048, 0.5429, 0.5944], ["O", 0.5549, 0.8438, 0.3833], ["Al", 0.1114, 0.1662, 0.5803], ["Al", 0.5996, 0.0173, 0.366], ["O", 0.0228, 0.0571, 0.3162], ["Y", 0.2173, 0.1031, 0.8135], ["O", 0.7296, 0.1631, 0.6553], ["O", 0.7028, 0.343, 0.8906], ["O", 0.4455, 0.996, 0.3382], ["Al", 0.1881, 0.5065, 0.3994], ["Al", 0.0012, 0.8396, 0.6761], ["O", 0.0869, 0.8463, 0.3322], ["Y", 0.2576, 0.8224, 0.7296], ["O", 0.511, 0.5293, 0.3496], ["Al", 0.7525, 0.3116, 0.6929], ["O", 0.7225, 0.4758, 0.5327], ["Y", 0.1889, 0.3968, 0.8172], ["O", 0.7867, 0.0228, 0.7418], ["O", 0.4699, 0.447, 0.654], ["O", 0.3438, 0.6023, 0.4385], ["O", 0.8739, 0.7115, 0.6327], ["O", 0.098, 0.068, 0.4727], ["O", 0.7802, 0.8415, 0.8093], ["O", 0.1901, 0.443, 0.3308], ["O", 0.6189, 0.3095, 0.7363], ["O", 0.465, 0.0293, 0.7342], ["O", 0.6604, 0.1187, 0.5354], ["Al", 0.4543, 0.1793, 0.711], ["Y", 0.8699, 0.0843, 0.8276], ["Al", 0.7538, 0.1067, 0.5903], ["O", 0.3265, 0.3178, 0.843], ["Y", 0.8144, 0.8695, 0.6021], ["Al", 0.4808, 0.7812, 0.4473], ["Y", 0.6545, 0.7514, 0.3326], ["O", 0.295, 0.1913, 0.5626], ["O", 0.6885, 0.1581, 0.4127], ["O", 0.0849, 0.6892, 0.5484], ["Al", 0.5245, 0.0531, 0.8053], ["O", 0.664, 0.5994, 0.8749], ["Al", 0.8163, 0.8721, 0.7371], ["O", 0.9021, 0.7528, 0.7376], ["Al", 0.1085, 0.9738, 0.2838], ["Al", 0.8494, 0.206, 0.3806], ["O", 0.0125, 0.5457, 0.2744], ["Y", 0.555, 0.3749, 0.8269], ["Al", 0.0291, 0.4006, 0.2967], ["O", 0.164, 0.6128, 0.7729], ["O", 0.0777, 0.9866, 0.5906], ["O", 0.9753, 0.249, 0.2597], ["Y", 0.5937, 0.9298, 0.6871], ["Y", 0.6946, 0.6248, 0.4755], ["O", 0.6753, 0.7699, 0.6913], ["Y", 0.0627, 0.8588, 0.5187], ["O", 0.5121, 0.2966, 0.3335], ["O", 0.918, 0.3756, 0.5459], ["O", 0.648, 0.9229, 0.6035], ["O", 0.9197, 0.3745, 0.3541], ["Al", 0.1007, 0.5054, 0.7143], ["O", 0.5527, 0.7235, 0.4978], ["O", 0.1683, 0.2502, 0.6435], ["O", 0.0345, 0.6636, 0.8857], ["Y", 0.2456, 0.7301, 0.8514], ["Y", 0.6722, 0.5628, 0.7001], ["O", 0.0585, 0.1698, 0.78], ["O", 0.5552, 0.5415, 0.7741], ["Al", 0.076, 0.2268, 0.4557], ["Y", 0.955, 0.6153, 0.3616], ["H", 0.0456, 0.8996, 0.192], ["H", 0.7679, 0.5523, 0.2705], ["H", 0.068, 0.613, 0.2469], ["H", 0.8395, 0.8737, 0.2381], ["H", 0.9803, 0.5798, 0.9069], ["H", 0.6673, 0.5895, 0.9137], ["H", 0.654, 0.2585, 0.9118], ["H", 0.0316, 0.0049, 0.909]]}, "structure_after_r2scan": {"lattice_angstrom": [[11.0, 0.0, 0.0], [-5.5, 9.526, 0.0], [0.0, 0.0, 24.592]], "sites_fractional": [["Mo", 0.1607, 0.6308, 0.0616], ["S", 0.8297, 0.2999, 0.9988], ["S", 0.8267, 0.2956, 0.1261], ["Mo", 0.3286, 0.9648, 0.0593], ["S", 0.9906, 0.6275, 0.0005], ["S", 0.9952, 0.6325, 0.1259], ["Mo", 0.1613, 0.1319, 0.0605], ["S", 0.8279, 0.7978, 0.9974], ["S", 0.8265, 0.7979, 0.1241], ["Mo", 0.3274, 0.4648, 0.0609], ["S", 0.994, 0.133, 0.9976], ["S", 0.9946, 0.1299, 0.1249], ["Mo", 0.4944, 0.7981, 0.06], ["S", 0.1596, 0.4639, 0.9978], ["S", 0.1619, 0.4651, 0.1253], ["Mo", 0.4934, 0.2979, 0.0611], ["S", 0.1597, 0.964, 0.9966], ["S", 0.1655, 0.9668, 0.1227], ["Mo", 0.6604, 0.6313, 0.0613], ["S", 0.3278, 0.2987, 0.997], ["S", 0.3268, 0.2979, 0.1245], ["Mo", 0.8277, 0.9649, 0.0608], ["S", 0.4942, 0.6306, 0.997], ["S", 0.4938, 0.6324, 0.1243], ["Mo", 0.6616, 0.1318, 0.0609], ["S", 0.326, 0.7956, 0.9962], ["S", 0.329, 0.7996, 0.1236], ["Mo", 0.8263, 0.4631, 0.0633], ["S", 0.496, 0.1332, 0.9968], ["S", 0.4934, 0.1302, 0.1239], ["Mo", 0.9943, 0.7982, 0.0613], ["S", 0.6621, 0.4647, 0.9989], ["S", 0.6582, 0.4641, 0.1256], ["Mo", 0.9944, 0.298, 0.0623], ["S", 0.662, 0.9657, 0.9967], ["S", 0.6604, 0.9642, 0.124], ["Al", 0.6299, 0.4729, 0.3544], ["O", 0.9359, 0.1378, 0.4123], ["O", 0.9325, 0.3748, 0.7161], ["O", 0.4383, 0.1696, 0.64], ["Al", 0.3113, 0.3576, 0.6882], ["O", 0.2104, 0.4295, 0.721], ["Y", 0.9819, 0.1954, 0.6943], ["O", 0.0104, 0.9061, 0.2251], ["O", 0.7358, 0.4954, 0.4121], ["Al", 0.2729, 0.0544, 0.6081], ["O", 0.4656, 0.4581, 0.5046], ["Y", 0.2717, 0.7404, 0.595], ["O", 0.7877, 0.7749, 0.3933], ["O", 0.7539, 0.0773, 0.3273], ["O", 0.2618, 0.5654, 0.5439], ["Y", 0.3084, 0.3458, 0.3316], ["O", 0.4418, 0.1481, 0.8302], ["O", 0.3324, 0.9646, 0.5607], ["Y", 0.0011, 0.9609, 0.3984], ["O", 0.2379, 0.3231, 0.4135], ["Al", 0.8828, 0.0848, 0.281], ["Y", 0.2571, 0.8658, 0.3991], ["O", 0.3382, 0.6073, 0.8577], ["O", 0.1701, 0.8782, 0.8021], ["O", 0.0465, 0.7968, 0.434], ["O", 0.7691, 0.9107, 0.2527], ["O", 0.283, 0.0813, 0.3987], ["Y", 0.7414, 0.3277, 0.4822], ["Y", 0.9194, 0.7324, 0.825], ["Al", 0.3942, 0.5678, 0.5021], ["Al", 0.385, 0.1279, 0.3382], ["Al", 0.8241, 0.3526, 0.8395], ["O", 0.9515, 0.9774, 0.6838], ["O", 0.4726, 0.8841, 0.8173], ["O", 0.0648, 0.4067, 0.4501], ["O", 0.9758, 0.3361, 0.8497], ["O", 0.4268, 0.9089, 0.4662], ["O", 0.2726, 0.1338, 0.2882], ["O", 0.7285, 0.4285, 0.6456], ["O", 0.7121, 0.1703, 0.819], ["O", 0.8245, 0.5037, 0.8133], ["O", 0.3855, 0.7936, 0.6709], ["O", 0.3339, 0.2347, 0.7315], ["Al", 0.0889, 0.432, 0.5226], ["O", 0.0231, 0.0093, 0.8683], ["Y", 0.3316, 0.2317, 0.4714], ["O", 0.1855, 0.9179, 0.6639], ["O", 0.103, 0.6124, 0.6561], ["Y", 0.5536, 0.7014, 0.8257], ["O", 0.9245, 0.1249, 0.5939], ["Y", 0.5257, 0.3598, 0.5841], ["O", 0.5087, 0.2104, 0.4954], ["O", 0.1243, 0.2908, 0.5243], ["O", 0.1547, 0.6487, 0.3812], ["Al", 0.4843, 0.0456, 0.517], ["O", 0.8488, 0.8022, 0.5221], ["O", 0.7625, 0.575, 0.3046], ["Y", 0.9097, 0.5554, 0.5937], ["O", 0.5558, 0.854, 0.3825], ["Al", 0.1162, 0.1776, 0.5792], ["Al", 0.5968, 0.0272, 0.3657], ["O", 0.001, 0.046, 0.315], ["Y", 0.2232, 0.1134, 0.812], ["O", 0.7382, 0.1763, 0.6554], ["O", 0.7023, 0.3432, 0.8932], ["O", 0.4426, 0.0069, 0.3385], ["Al", 0.1884, 0.5146, 0.3986], ["Al", 0.0037, 0.8515, 0.6745], ["O", 0.0908, 0.8545, 0.331], ["Y", 0.2609, 0.8344, 0.727], ["O", 0.519, 0.5475, 0.3448], ["Al", 0.7599, 0.3246, 0.6929], ["O", 0.7276, 0.4877, 0.5322], ["Y", 0.1941, 0.4073, 0.8169], ["O", 0.7915, 0.0343, 0.7417], ["O", 0.4737, 0.4558, 0.6531], ["O", 0.3466, 0.6126, 0.4369], ["O", 0.8756, 0.7227, 0.6316], ["O", 0.0985, 0.0789, 0.4734], ["O", 0.7844, 0.8517, 0.8086], ["O", 0.1892, 0.4542, 0.3293], ["O", 0.6265, 0.3219, 0.7366], ["O", 0.4702, 0.0412, 0.734], ["O", 0.6648, 0.1317, 0.5351], ["Al", 0.462, 0.1923, 0.7102], ["Y", 0.8744, 0.0943, 0.8259], ["Al", 0.7599, 0.1205, 0.5896], ["O", 0.3301, 0.3273, 0.8433], ["Y", 0.8198, 0.883, 0.5997], ["Al", 0.4852, 0.7915, 0.4469], ["Y", 0.661, 0.7701, 0.331], ["O", 0.2987, 0.2015, 0.5619], ["O", 0.6885, 0.1661, 0.4126], ["O", 0.0896, 0.7002, 0.5473], ["Al", 0.5308, 0.0652, 0.8048], ["O", 0.6598, 0.6078, 0.8762], ["Al", 0.8197, 0.883, 0.7364], ["O", 0.9067, 0.7649, 0.7367], ["Al", 0.1041, 0.9818, 0.2845], ["Al", 0.8486, 0.2122, 0.3801], ["O", 0.0121, 0.5531, 0.2722], ["Y", 0.56, 0.3869, 0.8272], ["Al", 0.0264, 0.4081, 0.2962], ["O", 0.1718, 0.6262, 0.7712], ["O", 0.0807, 0.9971, 0.59], ["O", 0.9738, 0.2561, 0.2586], ["Y", 0.5991, 0.9411, 0.6861], ["Y", 0.6995, 0.6351, 0.4749], ["O", 0.6765, 0.7804, 0.6919], ["Y", 0.0674, 0.8701, 0.5179], ["O", 0.5007, 0.3041, 0.3435], ["O", 0.9222, 0.3863, 0.5459], ["O", 0.6542, 0.9365, 0.6026], ["O", 0.917, 0.3798, 0.3532], ["Al", 0.1073, 0.5172, 0.7132], ["O", 0.5566, 0.7324, 0.4967], ["O", 0.1729, 0.2583, 0.6433], ["O", 0.0516, 0.6974, 0.8888], ["Y", 0.253, 0.7444, 0.8487], ["Y", 0.6758, 0.5747, 0.6987], ["O", 0.0641, 0.1812, 0.7798], ["O", 0.5605, 0.551, 0.7736], ["Al", 0.0783, 0.2363, 0.4547], ["Y", 0.9536, 0.626, 0.3623], ["H", 0.0329, 0.8487, 0.2025], ["H", 0.7768, 0.5439, 0.2699], ["H", 0.0794, 0.6239, 0.2485], ["H", 0.8283, 0.8827, 0.2329], ["H", 0.9942, 0.6068, 0.9054], ["H", 0.6627, 0.5975, 0.915], ["H", 0.6445, 0.2488, 0.9066], ["H", 0.0401, 0.0054, 0.9065]]}, "definitions": "The barrier for holes is the channel's valence edge less the insulator's, and that for electrons is the insulator's conduction edge less the channel's. By our own rule, the glass's valence edge passes over one filled level for every 20 anions, which in oxides usually puts it 0.2 to 0.7 eV under the highest, and with nitrogen can put it further. Its conduction edge passes over up to as many empty levels that are spread over fewer than ten atoms.", "run_times": ["r²SCAN and HSE06 on the channel in our DFT code, 2 runs (3 to 12 atoms): 8 to 30 s each on 16 vCPUs (AMD EPYC, Intel Xeon).", "melt, quench and vibrations of the glass with PET-MAD, 6 runs (110 atoms): 1,494 to 2,301 s each on 4 vCPUs (AMD EPYC).", "r²SCAN relaxation of the glass in our DFT code, 6 runs (110 atoms): 90 to 662 s each on 16 vCPUs (AMD EPYC, Intel Xeon).", "levels of the glass in our DFT code, once with HSE06 and twice with dielectric-dependent PBE0, 6 runs (110 atoms): 173 to 328 s each on 16 vCPUs (AMD EPYC, Intel Xeon).", "melt and quench of the film with PET-MAD, 16 runs (132 atoms): 1,125 to 2,177 s each on 4 vCPUs (AMD EPYC, Intel Xeon).", "relaxation of the sheet on the film with PET-MAD and D3, 16 runs (168 atoms): 234 to 1,370 s each on 4 vCPUs (AMD EPYC, Intel Xeon).", "r²SCAN+rVV10 relaxation of the stack in our DFT code, 16 runs (168 atoms): 54 to 119 s each on 16 vCPUs (AMD EPYC)."]}